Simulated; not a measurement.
{"property": "adsorption energy", "adsorbate": "AlH3(NMe3)", "adsorbate_name": "trihydrido(trimethylamine)aluminium", "adsorbate_formula": "C3H12AlN", "surface": "bare Cu(111)", "series": ["Adsorption of compounds of Al on bare Cu(111), changing the ligands", "Adsorption of AlH3(NMe3) on the close-packed faces of bare metals, changing the metal", "Adsorption of AlH3(NMe3) on the metals, nitrides and oxides that meet in selective deposition, changing the surface"], "definition": "The energy of the slab with one adsorbate, less those of the relaxed clean slab and the free adsorbate, so that a negative one means binding. It has no zero-point, thermal or spin–orbit term.", "method": "Plane-wave PAW DFT, with a dipole correction and Gaussian smearing of 0.2 eV, extrapolated to none. r²SCAN+rVV10 relaxed the slabs at a cutoff of 570 eV with a shifted 2×2 mesh, and their energies are single points with a shifted 4×4 mesh. rev-vdW-DF2 and vdW-DF2 each relaxed the lowest structure and its references again, with no search of its own (so a looser form may be lower in it) and with the slab scaled to its own lattice, at 510 eV (570 for vdW-DF2). The free adsorbate is in a box, at Γ with 0.01 eV of smearing, relaxed from a conformer that the learned potential OrbMol chose. The DFT code's cutoffs are the middle of a smooth edge, and its single points have its search for lower electronic states. The slab's runs have no spin.", "slab": "The slab was cut from the bulk crystal, with 4 atomic layers. The lowest 2 are held at the bulk's places. Its cell has 64 Cu, and one adsorbate on one side, which is 1.14 per nm².", "search": "The learned potential PET-MAD with D3 and another learned potential proposed poses from 240 starts and 48 further moves. DFT took a few steps in 11 trials, and went on to relax 5. The search was for the whole molecule, and didn't look for its reactions, whose products may lie much lower. Starts were put in contact, so a barrier may lie between the gas and a structure here.", "known_errors": "Against 16 measured energies of NH₃ and small organic molecules on Cu, Ag, Au and Pt, r²SCAN+rVV10 failed our check. It missed them by 0.22 eV on average (31% of their mean), always binding too strongly, and changes between like cases by 0.22 eV (42%). The other methods' errors in the energies were 11% in rev-vdW-DF2, 34% in vdW-DF2 and 55% in RPBE (4 cases). None of those adsorbates had Al. Against the RPA on its own structures, on Cu, Ru, Mo and TiN, r²SCAN+rVV10 bound molecules more strongly by 0.42 eV on average (44%, in 38 cases), and atoms and radicals by 0.45 eV (12%, in 17). rev-vdW-DF2 did so by 21% and 13%. In 70 random cases, two searches that were at least as thorough as this one differed by over 0.05 eV in five (by up to 1.2 eV, or about 50%), and in a sixth only one of them found a minimum with the molecule whole. So a lower structure is missed in a few per cent or more. In 25 cases, 1.3 to 2 times the area moved the energy by 0.02 eV on average (1%), and 0.19 at most. On ten metallic faces two more held layers moved CO's and O's energies by 0.06 eV on average (2%), and by 0.13 at most.", "adsorption_energy_eV": {"r²SCAN+rVV10": -1.93, "rev-vdW-DF2": -1.54, "vdW-DF2": -0.71}, "agreement": "The 3 functionals agree on the sign. They span 1.22 eV, or 63% of r²SCAN+rVV10's value.", "lower_product_from_another_start": {"about": "So in r²SCAN+rVV10 the whole adsorbate is at best metastable. The barrier to this wasn't calculated and may be high, and other products may lie lower.", "binding": "It is split into C3H11AlN (bonded to the surface's Cu) and H (bonded to the surface's Cu). Within the adsorbate 1 Al–H bond opened.", "energy_from_the_same_zero_eV": {"r²SCAN+rVV10": -1.98, "rev-vdW-DF2": -1.55, "vdW-DF2": -0.47}}, "log10_of_the_desorption_rate_per_s": {"about": "Only an estimate, which takes the binding energy for the barrier. Its prefactor of 1e16 per second is assumed, and could be off by two or three powers of ten. Each 0.1 eV of error in the energy is about another, and r²SCAN+rVV10 mostly binds too strongly, so the true rate is probably higher, and may lie outside the range. A reaction may come first.", "150 °C": {"r²SCAN+rVV10": -7, "range_over_the_functionals": [-7, 8]}, "300 °C": {"r²SCAN+rVV10": -1, "range_over_the_functionals": [-1, 10]}}, "in_r²SCAN+rVV10": {"geometry": {"about": "A bond here is a distance within 0.4 Å of the sum of two covalent radii, or 0.3 Å with H.", "binding": "Its Al is bonded to 3 Cu of the surface; 2 of its H are each bonded to 1 Cu of the surface.", "bonds_to_the_surface": {"adsorbate Al (which had bonds to 3 H and 1 N) to surface Cu": {"ang": [2.46, 2.46, 2.73], "bond_index_ICOBI": [0.23, 0.23, 0.2]}, "adsorbate H (which had bonds to 1 Al) to surface Cu": {"ang": [1.6, 1.6], "bond_index_ICOBI": [0.14, 0.14]}}, "height_of_its_lowest_Al_over_the_outermost_Cu_ang": 2.11, "its_most_changed_bonds_free_and_adsorbed_ang": {"Al–H": [[1.601, 1.778], [1.602, 1.778], [1.603, 1.595]], "Al–N": [[2.04, 2.065]]}, "largest_move_in_the_slab_but_for_H_ang": {"Cu": 0.1}, "shortest_distance_to_its_periodic_images_ang": 5.9}, "parts_of_the_energy_eV": {"straining_the_slab": 0.07, "straining_the_adsorbate": 0.58, "between_its_periodic_images_without_the_slab": 0.0, "joining_the_two_in_those_shapes": -2.58}, "rVV10's_term_within_the_whole_eV": -0.48, "bader_charges_e": {"net_on_the_adsorbate's_atoms": 0.37, "at_its_closest_bonds_before_and_after": {"adsorbate H (which had bonds to 1 Al)": [-0.78, -0.56], "adsorbate Al (which had bonds to 3 H and 1 N)": [2.32, 2.28], "surface Cu": [-0.03, -0.09]}}, "dipole_of_the_free_adsorbate_debye": 5.29, "work_function_clean_and_covered_eV": [4.93, 3.0], "d_band_centre_of_the_clean_site_from_the_fermi_level_eV": {"Cu": -2.61}, "other_relaxed_structures": [{"binding": "Its Al is bonded to 3 Cu of the surface; 3 of its H are each bonded to 1 Cu of the surface.", "closest_bonds": ["adsorbate Al (which had bonds to 3 H and 1 N) to surface Cu, 2.38 Å", "adsorbate Al (which had bonds to 3 H and 1 N) to surface Cu, 2.38 Å"], "energy_from_the_same_zero_eV": -1.9}, {"binding": "Its Al is bonded to 3 Cu of the surface; 2 of its H are each bonded to 1 Cu of the surface.", "closest_bonds": ["adsorbate Al (which had bonds to 3 H and 1 N) to surface Cu, 2.45 Å", "adsorbate Al (which had bonds to 3 H and 1 N) to surface Cu, 2.45 Å"], "energy_from_the_same_zero_eV": -1.87}], "structure": {"about": "In Å, from the slab's nearest atom, with z along the outward normal.", "cell_ang": [[10.07, 0.0, 0.0], [-5.035, 8.721, 0.0], [0.0, 0.0, 27.0]], "adsorbate": ["Al -1.07 -0.88 2.03", "H 0.23 0.24 1.56", "H -2.18 -0.21 2.96", "H -1.43 -2.56 1.57", "C -0.75 -2.44 4.42", "N 0.11 -1.58 3.57", "C 0.56 -0.42 4.35", "C 1.28 -2.36 3.13", "H -1.62 -1.88 4.74", "H -1.07 -3.31 3.84", "H -0.18 -2.78 5.29", "H -0.31 0.17 4.65", "H 1.11 -0.75 5.24", "H 1.21 0.20 3.74", "H 1.86 -2.70 4.00", "H 0.96 -3.23 2.55", "H 1.92 -1.74 2.49"], "nearest_atoms_of_the_slab": ["Cu 0.00 0.00 0.00", "Cu -1.31 -2.26 0.00", "Cu -2.56 -4.41 -0.08", "Cu 1.24 2.17 -0.08", "Cu -2.57 -0.02 -0.10", "Cu 1.26 -2.23 -0.12", "Cu 2.52 -0.03 -0.09", "Cu -0.02 -4.42 -0.10", "Cu -3.83 -2.22 -0.08", "Cu -1.30 2.17 -0.08", "Cu 3.75 -2.22 -0.09", "Cu 2.49 -4.40 -0.09", "Cu 1.24 0.69 -2.10", "Cu -1.28 -3.67 -2.10"]}}, "as_the_other_functionals_relaxed_it": {"rev-vdW-DF2": {"lattice_longer_by_percent": 1.3, "bond_from_its_Al_to_Cu_ang": 2.5}, "vdW-DF2": {"lattice_longer_by_percent": 5.4, "binding": "2 of its H are each bonded to 1 Cu of the surface; its Al is bonded to 2 Cu of the surface.", "bond_from_its_H_to_Cu_ang": 1.72}}, "orbital_levels_from_the_vacuum_eV": {"about": "An empty level within 1.2 eV of the vacuum is left out.", "r²SCAN+rVV10": {"free_adsorbate": {"highest_filled": -6.37}}}, "runs_below": "They are those on the slab with its adsorbate, and any that ran out of memory. The references' had like inputs, and are left out with their warnings. The first steps were stopped after six on purpose, which the DFT code can call a failure.", "run_times": ["relaxations with a learned potential, and not DFT (81 atoms): 51 s on one shared H100.", "search for poses with the learned potential PET-MAD-S 1.6.0 and D3 (81 atoms): 1,098 s on 16 vCPUs (AMD EPYC).", "r²SCAN+rVV10 first steps from several poses in the DFT code, 4 runs (81 atoms): 246 to 841 s each on 8 vCPUs (AMD EPYC).", "r²SCAN+rVV10 relaxation, 5 runs (81 atoms): 110 to 870 s each on 8 vCPUs (AMD EPYC, Intel Xeon).", "r²SCAN+rVV10 single point, 5 runs (81 atoms): 206 to 685 s each on 16 vCPUs (AMD EPYC).", "rev-vdW-DF2 relaxation, 2 runs (81 atoms): 453 to 612 s each on 8 vCPUs (AMD EPYC).", "rev-vdW-DF2 single point, 2 runs (81 atoms): 99 to 101 s each on 16 vCPUs (AMD EPYC).", "vdW-DF2 relaxation, 2 runs (81 atoms): 518 to 683 s each on 8 vCPUs (AMD EPYC).", "vdW-DF2 single point, 2 runs (81 atoms): 115 to 142 s each on 16 vCPUs (AMD EPYC)."]}